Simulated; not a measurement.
{"series": "Capture at the (0/-1) level of interstitials in monoclinic ZrO₂", "what_changes": "the atom that is put in", "about": "These values are gathered from the members' own records, and the series may have further members that aren't given here. A pair of members is compared in the methods that have both. The methods disagree on it if two put it in opposite orders, each by more than any stated margin, and it's otherwise too close to tell if one is within that margin. Signs are counted likewise. A percentage is null where the mean size is within the margin. Agreement between methods doesn't show that they're right.", "quantities": [{"quantity": "the level above the valence band, in eV", "methods_and_checks": ["DFT, in supercells of 120 to 224 sites, with the screened hybrid HSE06, r²SCAN with 1/ε∞ of exact exchange (DD-r²SCAN), the middle-range hybrid HISS and plain r²SCAN. Each has its own band edges and its own curves, along the line between the two charges' minima. A small v is a vacancy. HSE06's levels passed their lab check, missing 55 measured ones, mostly in Si, Ge and GaN, by 0.13 eV on average (10% of the gap), while HISS's and r²SCAN's failed it. HSE06's differences within a host missed by 0.14 eV, nearly their own mean size, its only three in oxides were about 0.4 eV too shallow, and no gate oxide or silicon nitride was checked."], "members": [{"member": "N_i", "note": "0 is never the stable charge. Its own record has further notes.", "HSE06": 2.49, "DD-r²SCAN": 2.9, "HISS": 3.08, "r²SCAN": 1.78}, {"member": "O_i", "note": "-1 is never the stable charge. Its own record has further notes.", "HSE06": 2.95, "DD-r²SCAN": 3.19, "HISS": 3.57, "r²SCAN": 1.99}, {"member": "Zr_i", "note": "Its own record has further notes.", "HSE06": 4.86, "DD-r²SCAN": 5.26, "HISS": 5.54, "r²SCAN": 4.13}], "agreement": {"margin": 0.03, "all methods": {"on_each_member's_sign": {"agree": 3, "disagree": 0}, "on_each_pair's_order": {"agree": 3, "disagree": 0}}, "DD-r²SCAN against HSE06": {"on_each_member's_sign": {"agree": 3, "disagree": 0}, "on_each_pair's_order": {"agree": 3, "disagree": 0}, "mean_difference": 0.35, "mean_absolute_difference_as_percent_of_the_mean_size": 10.2, "mean_absolute_difference_in_changes_between_members_as_percent_of_their_mean_size": 7.2}, "HISS against HSE06": {"on_each_member's_sign": {"agree": 3, "disagree": 0}, "on_each_pair's_order": {"agree": 3, "disagree": 0}, "mean_difference": 0.63, "mean_absolute_difference_as_percent_of_the_mean_size": 18.3, "mean_absolute_difference_in_changes_between_members_as_percent_of_their_mean_size": 3.8}, "r²SCAN against HSE06": {"on_each_member's_sign": {"agree": 3, "disagree": 0}, "on_each_pair's_order": {"agree": 3, "disagree": 0}, "mean_difference": -0.8, "mean_absolute_difference_as_percent_of_the_mean_size": 23.3, "mean_absolute_difference_in_changes_between_members_as_percent_of_their_mean_size": 10.5}}}, {"quantity": "the mean of the two charges' relaxation energies, in eV", "methods_and_checks": ["DFT, in supercells of 120 to 224 sites, with the screened hybrid HSE06, r²SCAN with 1/ε∞ of exact exchange (DD-r²SCAN), the middle-range hybrid HISS and plain r²SCAN. Each has its own band edges and its own curves, along the line between the two charges' minima. A small v is a vacancy. These missed their lab check: 20 in HSE06, mostly in GaN, were too large by 0.17 eV on average (53% of their mean), as an offset and not a factor, though changes within a host were good to 28%."], "members": [{"member": "N_i", "note": "0 is never the stable charge. Its own record has further notes.", "HSE06": 1.52, "DD-r²SCAN": 1.56, "HISS": 1.66, "r²SCAN": 1.35}, {"member": "O_i", "note": "-1 is never the stable charge. Its own record has further notes. HSE06's, DD-r²SCAN's, HISS's and r²SCAN's rest on an extended curve.", "HSE06": 3.32, "DD-r²SCAN": 3.46, "HISS": 3.87, "r²SCAN": 2.75}, {"member": "Zr_i", "note": "Its own record has further notes. HSE06's, DD-r²SCAN's, HISS's and r²SCAN's rest on an extended curve.", "HISS": 0.8}]}, {"quantity": "the classical barrier to capturing an electron, in eV, where the level is in the gap and the curves give one under 2.5", "methods_and_checks": ["DFT, in supercells of 120 to 224 sites, with the screened hybrid HSE06, r²SCAN with 1/ε∞ of exact exchange (DD-r²SCAN), the middle-range hybrid HISS and plain r²SCAN. Each has its own band edges and its own curves, along the line between the two charges' minima. A small v is a vacancy. These missed their lab check: half of 16 in HSE06 were 0.12 to 2.3 eV where the measured activation energy is under 0.09, so a high one doesn't show that the real capture is slow."], "members": [{"member": "N_i", "note": "0 is never the stable charge. Its own record has further notes."}, {"member": "O_i", "note": "-1 is never the stable charge. Its own record has further notes. HSE06's, DD-r²SCAN's, HISS's and r²SCAN's rest on an extended curve."}, {"member": "Zr_i", "note": "Its own record has further notes. HSE06's, DD-r²SCAN's, HISS's and r²SCAN's rest on an extended curve.", "DD-r²SCAN": 0.07, "HISS": 0.05}]}, {"quantity": "the classical barrier to capturing a hole, in eV, where the level is in the gap and the curves give one under 2.5", "methods_and_checks": ["DFT, in supercells of 120 to 224 sites, with the screened hybrid HSE06, r²SCAN with 1/ε∞ of exact exchange (DD-r²SCAN), the middle-range hybrid HISS and plain r²SCAN. Each has its own band edges and its own curves, along the line between the two charges' minima. A small v is a vacancy. These missed their lab check: half of 16 in HSE06 were 0.12 to 2.3 eV where the measured activation energy is under 0.09, so a high one doesn't show that the real capture is slow."], "members": [{"member": "N_i", "note": "0 is never the stable charge. Its own record has further notes. DD-r²SCAN's and r²SCAN's rest on an extended curve.", "r²SCAN": 0.06}, {"member": "O_i", "note": "-1 is never the stable charge. Its own record has further notes.", "HSE06": 0.0, "DD-r²SCAN": 0.01, "HISS": 0.0, "r²SCAN": 0.03}, {"member": "Zr_i", "note": "Its own record has further notes. HSE06's is over 2.5."}]}]}